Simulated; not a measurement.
{"formula": "LaZrNi2Ge2", "space_group": "P-3m1", "property": "surface energy and work function", "of": {"face": "(0 0 0 1)", "terminations": ["Ge, with Ni at 0.26 Å beneath it as cut", "La, with Ge at 2.09 Å beneath it as cut"]}, "method": {"name": "r²SCAN on a slab", "program": "dft", "known_error": "In our r²SCAN tests, work functions were 0.2 eV too low on average and up to 0.7 (37 faces of 16 crystals), and five elements' mean surface energies within 21% of measurement; compounds' are untested."}, "notes": ["The slab has no spin, so any moment that Ni would take up at the face is left out.", "The surface stress is rough: in our test on one face of a metal, it went from 0.8 to 1.9 N/m with the mesh and the thickness.", "The cut breaks 19.7 La–Ge (3.20 Å), 19.7 La–Ni (3.38 Å) and 6.6 La–Zr (3.63 Å) bonds per nm², for the two new faces together.", "The slab's two sides differ, so its energy and stress are their means, and any pair of numbers is in the order of the terminations.", "The slab is bare and stoichiometric. A learned potential (PET-OMat) chose its cut and starting positions, from which r²SCAN relaxed it, with its middle held. A reconstruction may have been missed, and no other thickness was tried."], "structure": {"cell": {"a": 4.191, "c": 7.251}, "sites": [["La", "1a", 0, 0, 0], ["Zr", "1b", 0, 0, 0.5], ["Ni", "2d", "1/3", "2/3", 0.3251], ["Ge", "2d", "1/3", "2/3", 0.7113]], "relaxed_in": "r²SCAN", "starting_structure": "a calculated one from the Alexandria database", "slab": {"atoms": 12, "thickness_A": 14.5, "surface_cell": {"a": 4.19, "b": 4.19, "gamma": 120.0}}}, "values": {"mean_surface_energy_J_per_m2": 1.43, "work_function_eV": [4.96, 3.26], "mean_tensile_surface_stress_averaged_over_directions_N_per_m": 0.5, "outer_atoms_move_out_from_slab_middle_A": [{"Ge": -0.07}, {"La": -0.14}]}, "ground_state": {"method": "r²SCAN", "program": "dft", "energy_above_hull_meV_per_atom": 1, "magnetic_order": "none"}, "notes_on_the_results": {"notes": ["Another cut of this face gives 1.44 J/m²."]}, "run_times": {"this_property": ["The learned potential PET-OMat, first guess at the structure, which DFT may not use (6 atoms): 8 s on 4 vCPUs (AMD EPYC).", "The learned potential PET-OMat, screening and relaxations of candidate slabs, 3 runs (at most 112 atoms): from 42 s (1 face) to 3.9 min (12 faces) on 16 vCPUs (AMD EPYC), summing to 5.5 min.", "r²SCAN relaxation in a fixed cell, 5 runs (cell with vacuum): from 12 s (12 atoms, 81 k-points, 6 steps) to 2.2 min (60 atoms, 27 k-points, 7 steps) on 16 vCPUs (AMD EPYC), summing to 5.6 min.", "r²SCAN single point, 4 runs: from 12 s (6 atoms, 1,521 k-points) to 2.1 min (6 atoms, 1,872 k-points) on 4 vCPUs, summing to 5.3 min.", "r²SCAN single point, 6 runs: from 18 s (12 atoms, 936 k-points) to 93 s (12 atoms, 1,040 k-points) on 16 vCPUs, summing to 6.2 min.", "Together these used 5.0 vCPU-hours.", "These runs were for 5 cuts of its faces together."]}}